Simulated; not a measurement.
{"formula": "Hg3Tl2S2", "space_group": "Cmmm", "property": "Bader charges", "method": {"name": "r²SCAN+rVV10, with Bader's analysis of the density", "program": "our DFT code", "known_error": "In our tests on over 100 crystals, our DFT code's and VASP's mean charges of an element differed by 0.01 e in the median, and by about 0.3 e at most, in perchlorates, where our DFT code's match a calculation with all the electrons."}, "notes": ["Sites are numbered by element in the order of the structure's list, and are given only where an element's atoms differ by 0.05 e or more.", "A Bader charge is not an oxidation state: in a salt it's usually smaller, and in an alloy it also counts how the atoms share the space.", "Our own script averages the atoms' charges, and gives any maximum of the density on a bond between two like atoms of a non-metal or metalloid to those atoms.", "The values leave out spin–orbit coupling."], "caution": "The crystal's structure or ground state is in some doubt; see the notes after the results.", "structure": {"cell": {"a": 3.916, "b": 28.107, "c": 3.834}, "sites": [["Hg", "2a", 0, 0, 0], ["Hg", "4i", 0, 0.2066, 0], ["Tl", "4j", 0, 0.3732, 0.5], ["S", "4i", 0, 0.0823, 0]], "relaxed_in": "r²SCAN+rVV10", "starting_structure": "a calculated one from the Alexandria database"}, "values": {"mean_charges_e": {"Hg": 0.12, "Tl": 0.56, "S": -0.75}, "charges_of_unlike_sites_e": {"Hg1": 0.43, "Hg2": -0.03}, "mean_basin_volumes_Å3": {"Hg": 33.8, "Tl": 27.9, "S": 26.8}}, "ground_state": {"method": "r²SCAN+rVV10", "program": "our DFT code", "energy_above_hull_meV_per_atom": 96, "magnetic_order": "none"}, "notes_on_the_results": {"notes": ["The remaining notes are on the crystal's structure and ground state.", "In r²SCAN+rVV10, a gap as narrow as this crystal's is often half the real one, or less."]}, "run_times": {"this_property": ["Our DFT code, r²SCAN+rVV10 single point with Bader charges (7 atoms, 192 k-points): 30 s on 4 vCPUs (Intel Xeon)."]}}